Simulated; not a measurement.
{"material": "amorphous Nb₀.₅Zr₀.₅O₁.₃₇N₀.₅₉ on monolayer WSe₂", "family": "amorphous insulators on monolayer channels", "design": {"channel": "WSe2", "host": "Nb", "guest": "Zr", "share": 0.5, "nitrogen": 0.3}, "what": "one periodic stack of amorphous Nb₀.₅Zr₀.₅O₁.₃₇N₀.₅₉ and monolayer WSe₂, with two interfaces", "formula": "Nb20W12Zr20H8N24O58Se24", "method": "A stack is periodic, with one perfect trigonal prismatic sheet of 12 formula units between the two faces of a film of the insulator. The film was melted and quenched alone by the learned potential PET-MAD, with every mass set to 25 u, and four hydrogens on each face, which extra anions balance (two H₂O in an oxide). Restraints kept it within 21 Å, the anions apart, and each hydrogen on an anion near its face. That potential, with D3's dispersion, laid the sheet on the film and set the stack's height. Then r²SCAN+rVV10 relaxed its atoms for up to about eight steps at Γ, and r²SCAN at one other k-point lined up the sheet and the film's middle by the potentials at their atoms. The insulator's edges are medians over 6 cells of the glass alone, which PET-MAD quenched and r²SCAN relaxed. They are from PBE0 with 1/ε∞ of exact exchange, in one snapshot of PET-MAD's zero-point and 300 K vibrations. The sheet is cut from the 2H crystal, as r²SCAN+rVV10 relaxes that. Its edges are the free sheet's in HSE06, each moved as spin–orbit coupling moves r²SCAN's. The code is our DFT code, but for the crystal, the spin–orbit shifts and the glass's ε∞, which are VASP's.", "check_against_measurements": {"summary": "This method failed its check, against 20 barriers for holes by photoemission on MoS₂ and WS₂ of one or more layers. A change of insulator was 1.31 eV off (root mean square), where 0.5 was allowed and predicting no change gives 1.28. The values were 1.0 eV off, and the worst, one each of TiO₂ and ZnO, 2.5 eV. Three changes of channel on silica were 0.95 eV off, against 0.57. Six conduction edges by internal photoemission were from 0.4 eV too low to 1.4 eV too high. These figures are from before hydrogen was tethered to the anions in the melt. The channel's gap, which the barrier for electrons subtracts, is unchecked, as are the density, the permittivity and the bonds.", "properties": {}}, "caveats": ["The barriers rest on the dipoles of the film's faces, which the potential and the assumed amount of hydrogen set, and the standard errors leave that out. The potential feels no long-range field, and nothing keeps a film unpolarised. So a stack's barriers are for the film's middle, between faces whose own can differ by 2 eV. An insulator that is grown on a sheet may meet it quite differently, and its screening of the sheet's gap isn't included.", "A stack has a gap if r²SCAN gives it over 0.3 eV at its one k-point. The others are averaged in, and the mean is unsound if they are the majority.", "By our own rule, a cell is partly crystallised if its cations' strongest Bragg peak is over half a perfect crystal's. Glassy ones have 0.15 to 0.4 of it, and some lie between.", "The hybrid's gaps of these glasses can miss those of real films by about 2 eV either way. Silica's is 9.9 eV against a measured 8.9 (Afanas'ev and Stesmans, 2000).", "The quick quench leaves defects in some films, such as molecules of water, or silicon with under four anions."], "this_stack": {"electron_barrier_ev": -0.229, "hole_barrier_ev": 1.866, "r2scan_gap_at_one_k_point_ev": 1.631}, "mean_of_all_stacks": {"electron_barrier_ev": -0.256, "hole_barrier_ev": 1.893, "percent_with_a_gap": 100.0}, "partly_crystallised": false, "strongest_bragg_peak_of_the_cations": 0.301, "closest_pair_across_without_hydrogen": {"atoms": "Se–O", "angstrom": 3.31}, "hydrogens_on_no_anion": 0, "oxygens_with_two_or_more_hydrogens": 0, "quench_ps": 14.4, "structure_from_learned_potential": {"lattice_angstrom": [[11.424, 0.0, 0.0], [-5.712, 9.894, 0.0], [0.0, 0.0, 25.928]], "sites_fractional": [["W", 0.1664, 0.6637, 0.0611], ["Se", 0.8336, 0.33, 0.9975], ["Se", 0.8322, 0.3304, 0.1253], ["W", 0.3323, 0.9969, 0.061], ["Se", 0.9991, 0.6638, 0.9972], ["Se", 0.9997, 0.6636, 0.1249], ["W", 0.1657, 0.1631, 0.0611], ["Se", 0.8329, 0.8304, 0.9968], ["Se", 0.8322, 0.8298, 0.125], ["W", 0.3333, 0.4968, 0.0612], ["Se", 0.9992, 0.1632, 0.9971], ["Se", 0.999, 0.1628, 0.1256], ["W", 0.4992, 0.8296, 0.0612], ["Se", 0.166, 0.4957, 0.9977], ["Se", 0.1664, 0.4972, 0.1254], ["W", 0.4982, 0.3292, 0.0605], ["Se", 0.166, 0.9969, 0.9966], ["Se", 0.1658, 0.9966, 0.1253], ["W", 0.6654, 0.6634, 0.0607], ["Se", 0.3321, 0.3298, 0.9967], ["Se", 0.3327, 0.3297, 0.1252], ["W", 0.8325, 0.9967, 0.0612], ["Se", 0.499, 0.6633, 0.9967], ["Se", 0.4996, 0.6635, 0.1254], ["W", 0.6658, 0.163, 0.0611], ["Se", 0.3328, 0.8303, 0.997], ["Se", 0.3327, 0.8304, 0.1253], ["W", 0.8327, 0.4968, 0.0609], ["Se", 0.4995, 0.163, 0.9966], ["Se", 0.499, 0.1636, 0.125], ["W", 0.9994, 0.8306, 0.061], ["Se", 0.6662, 0.4965, 0.9965], ["Se", 0.6642, 0.4954, 0.1241], ["W", 0.9994, 0.3295, 0.0616], ["Se", 0.6659, 0.9963, 0.997], ["Se", 0.6657, 0.9966, 0.1253], ["Nb", 0.8748, 0.6212, 0.3007], ["O", 0.9453, 0.3707, 0.4005], ["N", 0.9802, 0.495, 0.5012], ["O", 0.5545, 0.4613, 0.8338], ["Nb", 0.8936, 0.3426, 0.7433], ["N", 0.9238, 0.7121, 0.7047], ["Zr", 0.873, 0.7808, 0.7812], ["N", 0.8339, 0.8706, 0.4361], ["O", 0.43, 0.3865, 0.5269], ["Nb", 0.1248, 0.7492, 0.8352], ["O", 0.8813, 0.1512, 0.5256], ["Zr", 0.2467, 0.3141, 0.6704], ["O", 0.9453, 0.4861, 0.6737], ["O", 0.9187, 0.6784, 0.5171], ["O", 0.0564, 0.8129, 0.4347], ["Zr", 0.2649, 0.0765, 0.7932], ["N", 0.4855, 0.005, 0.5879], ["O", 0.4546, 0.6521, 0.7281], ["O", 0.4778, 0.1156, 0.3323], ["O", 0.1151, 0.2788, 0.4773], ["Nb", 0.2166, 0.0343, 0.4494], ["Zr", 0.9378, 0.9385, 0.37], ["O", 0.178, 0.1795, 0.8194], ["O", 0.8911, 0.2121, 0.7872], ["O", 0.3015, 0.5255, 0.8012], ["O", 0.3418, 0.2245, 0.452], ["N", 0.4977, 0.881, 0.29], ["O", 0.4458, 0.8375, 0.4149], ["O", 0.3073, 0.5489, 0.4755], ["Nb", 0.8458, 0.1751, 0.3543], ["Nb", 0.4389, 0.9463, 0.3526], ["Zr", 0.9125, 0.0831, 0.6557], ["O", 0.2195, 0.9384, 0.8484], ["O", 0.058, 0.4848, 0.7639], ["O", 0.3055, 0.2096, 0.6208], ["N", 0.6156, 0.9731, 0.5067], ["O", 0.2677, 0.8297, 0.3176], ["O", 0.6094, 0.3239, 0.5612], ["O", 0.7319, 0.5046, 0.3438], ["O", 0.2301, 0.7929, 0.5135], ["O", 0.5047, 0.3368, 0.2943], ["O", 0.6435, 0.0236, 0.3658], ["O", 0.7851, 0.9096, 0.7064], ["Nb", 0.4291, 0.9194, 0.5243], ["O", 0.7355, 0.3188, 0.8773], ["Zr", 0.9995, 0.1035, 0.7862], ["O", 0.6665, 0.6546, 0.7599], ["O", 0.4213, 0.4605, 0.4169], ["Zr", 0.34, 0.6306, 0.6177], ["O", 0.4216, 0.7454, 0.5536], ["Zr", 0.9622, 0.0447, 0.4854], ["O", 0.676, 0.7674, 0.2522], ["O", 0.8258, 0.8819, 0.5337], ["O", 0.3946, 0.4813, 0.6237], ["Nb", 0.0809, 0.4807, 0.3509], ["O", 0.1532, 0.5342, 0.5853], ["N", 0.6125, 0.7608, 0.3658], ["O", 0.747, 0.0149, 0.6063], ["N", 0.1442, 0.6326, 0.887], ["Nb", 0.0786, 0.8862, 0.6893], ["Nb", 0.6577, 0.8663, 0.3066], ["O", 0.1945, 0.4741, 0.6785], ["O", 0.7396, 0.2738, 0.4964], ["O", 0.285, 0.9489, 0.3979], ["O", 0.3007, 0.0279, 0.7125], ["O", 0.5421, 0.0888, 0.686], ["Nb", 0.6155, 0.3065, 0.3431], ["Nb", 0.3109, 0.3899, 0.475], ["N", 0.9816, 0.8016, 0.333], ["Zr", 0.7083, 0.142, 0.5622], ["N", 0.1279, 0.0231, 0.5174], ["Zr", 0.4254, 0.6409, 0.4085], ["O", 0.6798, 0.6276, 0.658], ["Zr", 0.9367, 0.3021, 0.474], ["O", 0.2196, 0.7563, 0.7736], ["O", 0.0168, 0.3138, 0.3174], ["N", 0.7436, 0.3862, 0.7463], ["N", 0.479, 0.1927, 0.7929], ["O", 0.6967, 0.4944, 0.4862], ["O", 0.8081, 0.5418, 0.6021], ["O", 0.8652, 0.93, 0.8173], ["N", 0.0943, 0.0661, 0.4148], ["O", 0.119, 0.6375, 0.4126], ["Nb", 0.0707, 0.6841, 0.4807], ["O", 0.5877, 0.7327, 0.4718], ["Nb", 0.0246, 0.3894, 0.6244], ["O", 0.0694, 0.1813, 0.7134], ["Zr", 0.7525, 0.7057, 0.4885], ["Nb", 0.637, 0.7379, 0.695], ["Zr", 0.6693, 0.9216, 0.4305], ["N", 0.0299, 0.5956, 0.3163], ["O", 0.8604, 0.3384, 0.5849], ["N", 0.2093, 0.9189, 0.6226], ["Nb", 0.125, 0.7775, 0.3645], ["N", 0.0631, 0.2502, 0.6142], ["Zr", 0.5584, 0.4659, 0.5961], ["N", 0.018, 0.9749, 0.6401], ["Nb", 0.1682, 0.0432, 0.5919], ["Nb", 0.8145, 0.4658, 0.535], ["N", 0.8217, 0.6293, 0.2358], ["Zr", 0.2532, 0.6224, 0.7373], ["Zr", 0.4637, 0.4987, 0.7766], ["O", 0.7522, 0.2684, 0.3244], ["O", 0.4211, 0.0709, 0.492], ["O", 0.5564, 0.7663, 0.6352], ["O", 0.2684, 0.5568, 0.3573], ["Zr", 0.529, 0.282, 0.486], ["Zr", 0.5057, 0.2324, 0.7144], ["O", 0.6356, 0.6442, 0.5576], ["O", 0.5922, 0.2915, 0.4129], ["N", 0.8492, 0.022, 0.3208], ["N", 0.8596, 0.1186, 0.4239], ["Nb", 0.3815, 0.9459, 0.6556], ["N", 0.3856, 0.3404, 0.7278], ["N", 0.3243, 0.7628, 0.6717], ["N", 0.9453, 0.6881, 0.8265], ["Zr", 0.6438, 0.354, 0.8209], ["O", 0.6091, 0.3868, 0.6621], ["N", 0.0621, 0.9561, 0.7549], ["O", 0.8815, 0.2422, 0.682], ["Nb", 0.8064, 0.5283, 0.6774], ["Zr", 0.6345, 0.8296, 0.5611], ["H", 0.5273, 0.428, 0.2865], ["H", 0.4267, 0.8192, 0.2641], ["H", 0.8056, 0.6253, 0.1975], ["H", 0.7222, 0.7149, 0.246], ["H", 0.7594, 0.261, 0.8954], ["H", 0.0655, 0.55, 0.9032], ["H", 0.2315, 0.6549, 0.9051], ["H", 0.2254, 0.4679, 0.8226]]}, "structure_after_r2scan": {"lattice_angstrom": [[11.424, 0.0, 0.0], [-5.712, 9.894, 0.0], [0.0, 0.0, 25.928]], "sites_fractional": [["W", 0.1615, 0.6393, 0.0555], ["Se", 0.8287, 0.3057, 0.9917], ["Se", 0.8281, 0.306, 0.1203], ["W", 0.3283, 0.9731, 0.0555], ["Se", 0.9944, 0.6394, 0.9913], ["Se", 0.9954, 0.6396, 0.12], ["W", 0.1616, 0.1393, 0.0555], ["Se", 0.8285, 0.8062, 0.9909], ["Se", 0.8282, 0.8064, 0.1198], ["W", 0.3289, 0.4726, 0.0556], ["Se", 0.9949, 0.1394, 0.9911], ["Se", 0.995, 0.1388, 0.1202], ["W", 0.4953, 0.8058, 0.0557], ["Se", 0.1615, 0.4716, 0.9917], ["Se", 0.1622, 0.473, 0.1201], ["W", 0.4946, 0.3055, 0.0552], ["Se", 0.1615, 0.9728, 0.991], ["Se", 0.1616, 0.9727, 0.12], ["W", 0.6617, 0.6393, 0.0553], ["Se", 0.3281, 0.3058, 0.9909], ["Se", 0.3285, 0.3057, 0.1199], ["W", 0.8283, 0.9727, 0.0555], ["Se", 0.495, 0.6392, 0.991], ["Se", 0.4954, 0.6392, 0.1201], ["W", 0.6613, 0.1391, 0.0558], ["Se", 0.3288, 0.8064, 0.9914], ["Se", 0.3283, 0.8061, 0.1199], ["W", 0.8283, 0.4727, 0.0556], ["Se", 0.4953, 0.1392, 0.9909], ["Se", 0.4946, 0.1394, 0.12], ["W", 0.995, 0.8062, 0.0556], ["Se", 0.6619, 0.4725, 0.9908], ["Se", 0.6605, 0.4716, 0.1195], ["W", 0.9949, 0.3054, 0.056], ["Se", 0.6617, 0.9728, 0.9912], ["Se", 0.6617, 0.9725, 0.1202], ["Nb", 0.8817, 0.6278, 0.2991], ["O", 0.9472, 0.3759, 0.4013], ["N", 0.9804, 0.5024, 0.5028], ["O", 0.5562, 0.4726, 0.8365], ["Nb", 0.8933, 0.3518, 0.747], ["N", 0.919, 0.7196, 0.7065], ["Zr", 0.8709, 0.7881, 0.7839], ["N", 0.8342, 0.8777, 0.4377], ["O", 0.4294, 0.3928, 0.5285], ["Nb", 0.1181, 0.7488, 0.8346], ["O", 0.8828, 0.158, 0.5277], ["Zr", 0.2457, 0.3242, 0.6744], ["O", 0.9406, 0.4889, 0.6776], ["O", 0.9208, 0.6858, 0.5194], ["O", 0.0532, 0.8176, 0.4353], ["Zr", 0.2653, 0.0757, 0.7978], ["N", 0.4861, 0.017, 0.5891], ["O", 0.4543, 0.6608, 0.7288], ["O", 0.4784, 0.1215, 0.336], ["O", 0.1129, 0.2847, 0.479], ["Nb", 0.2188, 0.0406, 0.4528], ["Zr", 0.9441, 0.9415, 0.3725], ["O", 0.1812, 0.1805, 0.8237], ["O", 0.8974, 0.2237, 0.7904], ["O", 0.3065, 0.5512, 0.8054], ["O", 0.3435, 0.2313, 0.4534], ["N", 0.5026, 0.8909, 0.2917], ["O", 0.4461, 0.8451, 0.4185], ["O", 0.3079, 0.5541, 0.4782], ["Nb", 0.8482, 0.1787, 0.3567], ["Nb", 0.4422, 0.9526, 0.3549], ["Zr", 0.9103, 0.0911, 0.6594], ["O", 0.2196, 0.9346, 0.8516], ["O", 0.0567, 0.4964, 0.7665], ["O", 0.306, 0.2195, 0.625], ["N", 0.617, 0.9805, 0.5086], ["O", 0.2711, 0.8326, 0.3199], ["O", 0.6117, 0.3374, 0.5615], ["O", 0.7368, 0.5106, 0.3416], ["O", 0.232, 0.8054, 0.5126], ["O", 0.5178, 0.3384, 0.2887], ["O", 0.6445, 0.0266, 0.3672], ["O", 0.7834, 0.9159, 0.7081], ["Nb", 0.4307, 0.9272, 0.5255], ["O", 0.7646, 0.3367, 0.8694], ["Zr", 0.0042, 0.1138, 0.7903], ["O", 0.6657, 0.6642, 0.7624], ["O", 0.4182, 0.4652, 0.418], ["Zr", 0.3407, 0.6398, 0.6198], ["O", 0.4212, 0.7541, 0.5554], ["Zr", 0.9642, 0.0525, 0.488], ["O", 0.6811, 0.7683, 0.2571], ["O", 0.8287, 0.8888, 0.5355], ["O", 0.3903, 0.4879, 0.6252], ["Nb", 0.0806, 0.4825, 0.3508], ["O", 0.1528, 0.5422, 0.5884], ["N", 0.6082, 0.764, 0.3689], ["O", 0.7476, 0.0205, 0.6082], ["N", 0.145, 0.6201, 0.8775], ["Nb", 0.0798, 0.8917, 0.6928], ["Nb", 0.6587, 0.8679, 0.3091], ["O", 0.1951, 0.4855, 0.6819], ["O", 0.74, 0.2806, 0.4987], ["O", 0.2831, 0.9515, 0.4], ["O", 0.3032, 0.0408, 0.7152], ["O", 0.5431, 0.0972, 0.6898], ["Nb", 0.6209, 0.3139, 0.3426], ["Nb", 0.3091, 0.3936, 0.4767], ["N", 0.9864, 0.8058, 0.3329], ["Zr", 0.7101, 0.1475, 0.5644], ["N", 0.1308, 0.0316, 0.5204], ["Zr", 0.424, 0.6454, 0.4109], ["O", 0.674, 0.6268, 0.6608], ["Zr", 0.9347, 0.3085, 0.4755], ["O", 0.2037, 0.7672, 0.7689], ["O", 0.0181, 0.3133, 0.3192], ["N", 0.7402, 0.395, 0.7482], ["N", 0.4786, 0.2023, 0.7957], ["O", 0.7014, 0.5031, 0.486], ["O", 0.8139, 0.5495, 0.6049], ["O", 0.8661, 0.9396, 0.8195], ["N", 0.0977, 0.0743, 0.4174], ["O", 0.115, 0.6412, 0.4124], ["Nb", 0.0703, 0.6895, 0.4817], ["O", 0.5896, 0.7411, 0.4761], ["Nb", 0.0225, 0.3989, 0.6273], ["O", 0.0703, 0.1887, 0.7172], ["Zr", 0.7559, 0.7124, 0.4899], ["Nb", 0.6356, 0.7433, 0.6969], ["Zr", 0.6692, 0.9267, 0.4324], ["N", 0.0301, 0.5952, 0.3141], ["O", 0.8587, 0.3445, 0.5872], ["N", 0.2109, 0.9283, 0.6259], ["Nb", 0.1285, 0.7841, 0.3662], ["N", 0.0617, 0.2598, 0.6178], ["Zr", 0.5529, 0.4705, 0.5984], ["N", 0.0205, 0.9846, 0.6444], ["Nb", 0.1691, 0.0517, 0.596], ["Nb", 0.8145, 0.4748, 0.5374], ["N", 0.8188, 0.6331, 0.2352], ["Zr", 0.2514, 0.6339, 0.7396], ["Zr", 0.4625, 0.5122, 0.7816], ["O", 0.7535, 0.2686, 0.3261], ["O", 0.4235, 0.0783, 0.4918], ["O", 0.5588, 0.77, 0.6355], ["O", 0.267, 0.5623, 0.36], ["Zr", 0.532, 0.2903, 0.4858], ["Zr", 0.5007, 0.2396, 0.7171], ["O", 0.6395, 0.6487, 0.5594], ["O", 0.5968, 0.3048, 0.4129], ["N", 0.8494, 0.0208, 0.3252], ["N", 0.8565, 0.1251, 0.4272], ["Nb", 0.3874, 0.9583, 0.6572], ["N", 0.3882, 0.3572, 0.7308], ["N", 0.3289, 0.7751, 0.6737], ["N", 0.9382, 0.6897, 0.829], ["Zr", 0.6455, 0.3649, 0.8225], ["O", 0.6071, 0.3886, 0.6625], ["N", 0.063, 0.9617, 0.7579], ["O", 0.8808, 0.2482, 0.6862], ["Nb", 0.8015, 0.5335, 0.6802], ["Zr", 0.6353, 0.8329, 0.5616], ["H", 0.5483, 0.43, 0.2778], ["H", 0.4296, 0.8304, 0.2662], ["H", 0.8099, 0.6199, 0.1965], ["H", 0.7262, 0.7155, 0.2467], ["H", 0.7815, 0.2652, 0.8788], ["H", 0.0642, 0.5376, 0.893], ["H", 0.2252, 0.6492, 0.9015], ["H", 0.2392, 0.5189, 0.8327]]}, "definitions": "The barrier for holes is the channel's valence edge less the insulator's, and that for electrons is the insulator's conduction edge less the channel's. By our own rule, the glass's valence edge passes over one filled level for every 20 anions, which in oxides usually puts it 0.2 to 0.7 eV under the highest, and with nitrogen can put it further. Its conduction edge passes over up to as many empty levels that are spread over fewer than ten atoms.", "run_times": ["r²SCAN and HSE06 on the channel in our DFT code, 2 runs (3 to 12 atoms): 24 to 45 s each on 16 vCPUs (AMD EPYC, Intel Xeon).", "melt, quench and vibrations of the glass with PET-MAD, 6 runs (101 atoms): 1,471 to 3,587 s each on 4 vCPUs (AMD EPYC).", "r²SCAN relaxation of the glass in our DFT code, 6 runs (101 atoms): 143 to 1,300 s each on 16 vCPUs (AMD EPYC, Intel Xeon).", "levels of the glass in our DFT code, once with HSE06 and twice with dielectric-dependent PBE0, 6 runs (101 atoms): 214 to 503 s each on 16 vCPUs (AMD EPYC, Intel Xeon).", "melt and quench of the film with PET-MAD, 16 runs (130 atoms): 1,926 to 2,687 s each on 4 vCPUs (AMD EPYC).", "relaxation of the sheet on the film with PET-MAD and D3, 16 runs (166 atoms): 415 to 777 s each on 4 vCPUs (AMD EPYC).", "r²SCAN+rVV10 relaxation of the stack in our DFT code, 16 runs (166 atoms): 71 to 178 s each on 16 vCPUs (AMD EPYC, Intel Xeon)."]}